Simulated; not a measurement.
{"formula": "Ba2Au3Ga", "space_group": "Pmm2", "property": "orbital make-up of the electronic states", "method": {"name": "r²SCAN, with Löwdin's projections of the states", "program": "our DFT code", "known_error": "In our tests on 61 crystals, our DFT code and VASP agreed within 0.05 eV on a centre and 1 point on a share nine times in ten, but another choice of orbitals often changes a share by 10 to 60% of itself, and typically moves a centre by 0.1 eV, or by 0.3 for an early metal's d and 0.7 for a metal's p."}, "notes": ["Our DFT code projects the states on free atoms' orbitals, made orthogonal by Löwdin's method, and our own script averages over energy, so counts and shares are approximate.", "A shell's centre is the mean energy of the middle 80% of its filled states, over all its element's atoms, and its marks are the means around their 10% and 90% points. Its count includes its share of the bonds, so a formally empty shell has one too.", "Energies are from the Fermi level, and states are counted down to −12 eV, or −17 for Ba 5p, Ga 4s and Ga 4p. A shell may have gaps between its marks, so its centre is a mean and needn't be a level. Weight in a distant band can pull a mark far out, and the centre too.", "Densities of states are of both spins, and are converged to about 5%, except beside narrow peaks and in dips. Those at the Fermi level are averaged over about 0.1 eV, so beside a steep edge they take in its tail.", "The rest of the states lies in shells that aren't named, such as most elements' outer s, or in no orbital, as between the atoms. Most metals' empty p shells aren't projected on, so their neighbours' counts and shares take in part of that weight.", "The empty d shell of Ba is projected on for the shares, and not for the counts.", "The d shell of Ba is wide enough to take in part of the neighbours' states, so its weight at the Fermi level can be too high.", "These states are calculated without spin–orbit coupling, which would split Au 5d and Ba 5p."], "structure": {"cell": {"a": 4.363, "b": 4.736, "c": 8.179}, "sites": [["Ba", "1a", 0, 0, 0], ["Ba", "1b", 0, 0.5, 0.4793], ["Au", "1c", 0.5, 0, 0.3292], ["Au", "1c", 0.5, 0, 0.678], ["Au", "1d", 0.5, 0.5, 0.129], ["Ga", "1d", 0.5, 0.5, 0.8088]], "relaxed_in": "r²SCAN", "starting_structure": "a calculated one from the Alexandria database"}, "values": {"filled_shells": {"Ba 5p": {"electrons_per_atom": 6.0, "centre_eV": -13.91, "lower_mark_eV": -14.1, "upper_mark_eV": -13.5}, "Au 5d": {"electrons_per_atom": 9.8, "centre_eV": -4.61, "lower_mark_eV": -5.5, "upper_mark_eV": -3.6}, "Ga 4s": {"electrons_per_atom": 1.6, "centre_eV": -6.18, "lower_mark_eV": -7.8, "upper_mark_eV": -1.9}, "Ga 4p": {"electrons_per_atom": 2.6, "centre_eV": -2.27, "lower_mark_eV": -6.6, "upper_mark_eV": -0.2}}, "states_at_the_fermi_level_per_eV_per_atom": 0.55, "mean_states_per_eV_per_atom_in_ranges_from_the_fermi_level": {"−1.5 to 0 eV": 0.33, "−0.3 to 0 eV": 0.48, "0 to 0.3 eV": 0.63, "0 to 1.5 eV": 0.67}, "shares_at_the_fermi_level_percent": {"Ba 5d": 34, "Ga 4p": 33, "Au 5d": 6, "Ga 4s": 2, "the rest": 25}, "states_at_the_fermi_level_per_eV_per_atom_of_its_element": {"Ba 5d": 0.56, "Au 5d": 0.065, "Ga 4s": 0.058, "Ga 4p": 1.1}}, "ground_state": {"method": "r²SCAN", "program": "our DFT code", "energy_above_hull_meV_per_atom": 28, "magnetic_order": "none"}, "notes_on_the_results": {"notes": ["Within 1.5 eV of the Fermi level the density of states, per eV and atom and averaged over about 0.1 eV, is highest (0.84) at +1.20 eV. Within 1.5 eV of the Fermi level it is lowest (0.17) at −1.15 eV."]}, "run_times": {"this_property": ["Our DFT code, r²SCAN single point with density of states, 2 runs (6 atoms, 320 k-points, 1,680-point k-mesh for the density of states): 31 to 38 s each on 16 vCPUs (AMD EPYC).", "Of these, the runs added for the analysis of the shells (methods run: r²SCAN) used 8.3 vCPU-minutes.", "Of these, the runs added for the analysis of the Fermi level (methods run: r²SCAN) used 10 vCPU-minutes.", "A calculation may also rest on runs that weren't added for it."]}}